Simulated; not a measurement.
{"formula": "ZrCuAu", "space_group": "P-6m2", "property": "electric field gradients and quadrupole couplings", "method": {"name": "r²SCAN", "program": "dft", "known_error": "These runs use's own PAW data, which differ from the ground state's."}, "notes": ["The gradients are for atoms at rest. Vzz is the tensor's principal value of largest size. A coupling is the size of eQVzz/h, for the isotope's tabulated quadrupole moment Q (Stone, IAEA, INDC(NDS)-0833, 2021).", "Spin–orbit coupling is left out, which can move the gradients at and beside Au. In our tests it moved some heavy elements' by next to nothing, and Bi's in Bi₂Se₃ by over half."], "caution": "Some of these results are doubtful; see the notes after them.", "values": {"sites": {"Zr": {"Vzz_1e21_V_per_m2": 3.99, "asymmetry": 0.0, "isotope": "91Zr", "quadrupole_coupling_size_MHz": 17.0, "highest_NQR_line_MHz": 5.1}, "Cu": {"Vzz_1e21_V_per_m2": 6.55, "asymmetry": 0.0, "isotope": "63Cu", "quadrupole_coupling_size_MHz": 34.9, "highest_NQR_line_MHz": 17.4}, "Au": {"Vzz_1e21_V_per_m2": 25.5, "asymmetry": 0.0, "Vzz_axis": "along c", "isotope": "197Au", "quadrupole_coupling_size_MHz": 338, "highest_NQR_line_MHz": 169}}}, "structure": {"cell": {"a": 4.481, "c": 2.919}, "sites": [["Zr", "1a", 0, 0, 0], ["Cu", "1d", "1/3", "2/3", 0.5], ["Au", "1f", "2/3", "1/3", 0.5]], "relaxed_in": "r²SCAN", "starting_structure": "a calculated one from the Alexandria database"}, "ground_state": {"method": "r²SCAN", "program": "dft", "energy_above_hull_meV_per_atom": 55, "magnetic_order": "none"}, "notes_on_the_results": {"notes": ["By Löwdin's projections in the DFT code, Au's d orbitals hold 9.58 electrons, and dxy + dx²−y² − (dxz + dyz)/2 − dz² is −0.04, with z along the axis of Vzz. These counts move charge from anions to cations, so they compare only between sites with like neighbours, and to about 0.03 electron. A positive imbalance makes Vzz more positive, but uneven p orbitals, which aren't counted, often outweigh it.", "The gradient at Au is less sure than the known error says. Those of linear gold(I) were 11 to 38% too small, and those of square-planar gold(III) up to 1.9 mm/s off, most of all where the measured one is near zero.", "At Zr and Cu, a coarser mesh of k-points may change the gradient by up to a quarter, or by 0.04 × 10²¹ V/m² where it is small."]}, "run_times": {"this_property": ["r²SCAN single point with electric field gradients (3 atoms, 23,750 k-points): 1.8 min on 4 vCPUs (Intel Xeon).", "r²SCAN single point with electric field gradients on a coarser k-mesh as a check (3 atoms, 9,072 k-points): 38 s on 4 vCPUs (Intel Xeon).", "r²SCAN single point (3 atoms, 5,175 k-points): 22 s on 4 vCPUs (AMD EPYC).", "Together these used 11 vCPU-minutes."]}}